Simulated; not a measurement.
{"material": "amorphous Si₅₉Sr₃₃Ca₈ oxynitride with 49% N", "nominal_atomic_percent": {"Ca": 3.51, "N": 27.48, "O": 28.6, "Si": 25.91, "Sr": 14.49}, "how_its_cells_were_made": "The learned potential PET-MAD-S 1.6 cooled 6 melts of about 102 atoms (starting temperature 3500 to 4200 K) at 77 to 92 K/ps, with its pressure corrected to DFT's, to 45% of their starting temperature, and then to 300 K in a few ps. VASP, in r²SCAN+rVV10 without spin, then relaxed each glass's atoms and volume at 0 K. Springs kept the hot anions from pairing. So fast a quench leaves more disorder than a real glass has, and the composition may really crystallise or unmix.", "cell": "Number 2 of 6. One cell's values scatter about the glass's.", "atoms_in_the_cell": {"Ca": 3, "N": 28, "O": 29, "Si": 27, "Sr": 14}, "structure": {"method": "A learned potential's quench, last relaxed in r²SCAN+rVV10 by our DFT code.", "cubic_cell_side_angstrom": 11.277, "positions_angstrom": {"Ca": [[7.39, 10.97, 10.39], [5.38, 6.79, 6.98], [7.2, 2.96, 0.96]], "N": [[5.76, 6.68, 3.5], [7.1, 8.87, 2.87], [3.95, 1.42, 9.48], [2.67, 7.11, 3.29], [6.59, 0.61, 8.32], [8.82, 2.06, 3.6], [5.65, 9.68, 0.42], [6.4, 6.98, 0.69], [4.44, 2.54, 3.06], [9.1, 1.95, 0.02], [8.3, 9.31, 0.59], [6.39, 1.24, 4.61], [7.7, 3.68, 5.52], [4.04, 5.56, 5.25], [8.54, 1.08, 6.26], [2.94, 7.19, 7.05], [0.67, 7.09, 8.8], [2.4, 2.79, 5.34], [4.36, 5.23, 2.12], [11.0, 1.03, 2.3], [0.39, 9.92, 8.9], [8.08, 3.04, 8.31], [3.65, 3.03, 0.44], [9.55, 0.75, 8.77], [1.98, 3.79, 2.62], [10.84, 8.28, 11.14], [1.29, 5.36, 5.02], [4.29, 10.3, 7.88]], "O": [[9.0, 9.47, 9.28], [9.01, 10.16, 4.49], [3.28, 11.12, 0.9], [8.5, 6.96, 4.12], [9.96, 10.14, 6.88], [8.57, 7.14, 10.29], [1.12, 5.05, 0.23], [2.17, 8.77, 10.45], [9.01, 5.47, 7.26], [5.94, 3.05, 10.19], [7.43, 4.98, 10.23], [6.72, 8.11, 5.65], [2.08, 4.92, 7.55], [4.38, 1.65, 6.91], [11.22, 3.14, 4.27], [10.67, 3.59, 1.49], [6.2, 7.13, 9.15], [5.19, 11.16, 2.69], [0.16, 7.82, 4.43], [3.7, 0.47, 4.72], [10.85, 0.71, 5.02], [10.88, 3.16, 9.12], [0.2, 5.87, 2.62], [6.37, 4.67, 7.76], [0.23, 1.56, 10.94], [3.18, 6.13, 9.66], [7.21, 4.77, 2.07], [1.85, 0.68, 6.85], [5.68, 1.07, 0.43]], "Si": [[4.08, 6.22, 3.66], [10.15, 10.4, 8.52], [2.19, 6.47, 8.42], [6.85, 3.88, 9.16], [10.45, 1.73, 3.73], [8.05, 1.34, 7.91], [9.27, 8.59, 10.72], [1.55, 3.77, 4.33], [7.97, 4.27, 7.04], [6.01, 5.86, 2.01], [3.01, 1.38, 6.0], [4.86, 10.97, 1.09], [0.67, 8.48, 9.84], [2.61, 5.76, 6.13], [4.8, 0.6, 8.24], [9.56, 11.12, 5.62], [6.8, 8.68, 1.22], [7.01, 7.71, 4.07], [7.81, 2.07, 4.97], [3.71, 3.63, 2.02], [1.16, 6.67, 3.87], [10.15, 1.93, 9.91], [10.53, 1.97, 1.0], [0.72, 4.56, 1.7], [4.98, 1.14, 3.74], [7.03, 6.6, 10.39], [4.67, 2.11, 10.79]], "Sr": [[5.16, 3.51, 5.5], [7.82, 11.18, 2.64], [2.19, 0.97, 2.65], [4.43, 8.63, 9.68], [2.26, 3.73, 9.8], [0.19, 2.5, 6.82], [9.11, 4.71, 3.6], [10.3, 5.5, 9.75], [2.03, 9.53, 6.84], [6.16, 10.42, 6.08], [9.86, 8.46, 2.61], [2.62, 6.93, 0.71], [2.05, 11.24, 10.13], [9.63, 7.59, 6.2]]}}, "density": {"method": "The volume that VASP's r²SCAN+rVV10 gave after the learned potential's quench.", "known_error": "It was 4% from the measured density (root mean square) in 45 oxide glasses and dense films.", "g_per_cm3": 3.43}, "thermal_conductivity": {"method": "Calculated by the harmonic theory of Allen and Feldman, in r²SCAN+rVV10 without spin, by our plane-wave PAW DFT code. That relaxed the cell's atoms again at its volume, to 0.003 eV/Å, and found its force constants by perturbation theory, at 500 eV and Γ. They were interpolated to 4×4×4 wavevectors, with the long-ranged forces of the Born charges. A mode's diffusivity sums its couplings to the others by the heat flux, and we gave that sum's delta function a Gaussian's standard deviation of 1.4 meV, which is four spacings of the lower half of the modes. The modes have Bose–Einstein statistics, and the structure is frozen at every temperature. Anharmonicity, the long free paths of sound waves, any electrons' heat and a film's interfaces are left out.", "known_error": "It usually reads low, and it failed its check on films. For about 55 bulk oxide glasses at room temperature, it gave a median 0.8 of the measured value, and 0.65 to 1.1 for eight in ten. About a quarter of those were measured as diffusivities, which we multiplied by our own heat capacities. For 19 oxide and nitride films the median was 0.8 too, but that range was 0.5 to 1.6, and it predicted the changes between one laboratory's films no better than assuming none. In–Zn and In–Ga–Zn oxides read 0.45 to 0.75, and no oxide of Hf or Zr could be checked. Other temperatures are nearly unchecked, and the cold values can be much lower still, as Si₃N₄'s was at 100 K.", "at_300_k_w_per_m_k": 0.707, "along_x_y_and_z_at_300_k_w_per_m_k": [0.648, 0.655, 0.818], "by_temperature_w_per_m_k": {"100 K": 0.359, "150 K": 0.493, "200 K": 0.588, "250 K": 0.656, "300 K": 0.707, "400 K": 0.775, "500 K": 0.816, "600 K": 0.841}}, "dielectric_response": {"method": "Perturbation theory in r²SCAN+rVV10 by our DFT code, on a shifted 2×2×2 mesh, with the ions' part from the harmonic modes at Γ. One soft mode can dominate that part in a cell.", "known_error": "These weren't themselves checked against measurements. In 356 oxide cells both constants were a median 2% above those of a method in VASP, whose static constant erred by about 25% against measured oxides. That one was 1.6 to 1.8 times too high for five of nine films with much La or Zr, and only 0.4 to 0.6 of the four highest measured constants, those of Nb₂O₅, SrTa₂O₆, LaLuO₃ and a bismuth borate.", "electronic_dielectric_constant": 3.29, "static_dielectric_constant": 10.6, "mean_born_charges_e": {"Ca": 2.39, "N": -2.33, "O": -1.98, "Si": 3.01, "Sr": 2.45}}, "run_times": ["r²SCAN+rVV10 relaxation, perturbation theory with a field and Allen–Feldman sums in our DFT code (101 atoms): 420 s on 16 vCPUs (AMD EPYC)."]}